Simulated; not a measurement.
{"formula": "MgGaVO4", "space_group": "P4_122", "property": "orbital make-up of the electronic states", "method": {"name": "r²SCAN+U (U = 1 eV on V), with Löwdin's projections of the states", "program": "our DFT code", "known_error": "In our tests on eleven compounds of Cr to Ni, VASP's U, which acts on other orbitals than our DFT code's, gave the d states 1 to 9 points more of the valence edge, in one made the lowest empty state another band's, and moved the d states' centre up by up to 0.4 eV and the anion's p down by up to 0.6 in the five where those were compared, while another choice of orbitals often changes a share by 10 to 60% of itself."}, "notes": ["Our DFT code projects the states on free atoms' orbitals, made orthogonal by Löwdin's method, and our own script averages over energy, so counts and shares are approximate.", "A shell's centre is the mean energy of the middle 80% of its filled states, over all its element's atoms, and its marks are the means around their 10% and 90% points. Its count includes its share of the bonds, so a formally empty shell has one too.", "What a shell has below the lowest energy that is counted, as in the 2s bands of N, O and F, is left out, so its count can be short.", "Energies are from the valence-band top, and states are counted down to −12 eV, or −17 for Ga 4s. A shell may have gaps between its marks, so its centre is a mean and needn't be a level. Weight in a distant band can pull a mark far out, and the centre too.", "The U lowers the filled states of the shell that it acts on and raises the empty ones, so these figures depend on its size.", "The shares of the highest filled and the lowest empty state are means over any states that are degenerate with them. Those within 0.3 eV can differ, since a flatter band nearby can outweigh that state.", "The rest of the states lies in shells that aren't named, such as most elements' outer s, or in no orbital, as between the atoms. Most metals' empty p shells aren't projected on, so their neighbours' counts and shares take in part of that weight.", "The remaining notes are on the crystal's structure and ground state.", "In our tests on oxides, the gap in r²SCAN with a U missed measured ones by 0.5 eV on average, and was about as often too wide as too narrow.", "r²SCAN+U can choose the wrong magnetic order, or give one to a crystal that really has none."], "caution": "The crystal's structure or ground state is in some doubt; see the notes after the results.", "structure": {"cell": {"a": 5.863, "c": 8.391}, "sites": [["Mg", "4a", 0, 0.2485, 0], ["Ga", "4c", 0.2486, 0.2486, 0.375], ["V", "4b", 0.5, 0.2501, 0], ["O", "8d", 0.0127, 0.2567, 0.7522], ["O", "8d", 0.2555, 0.4904, 0.9956]], "relaxed_in": "r²SCAN+U (U = 1 eV on V)", "starting_structure": "a calculated one from the Open Quantum Materials Database"}, "values": {"filled_shells": {"Ga 4s": {"electrons_per_atom": 0.5, "centre_eV": -7.37, "lower_mark_eV": -8.0, "upper_mark_eV": -4.8}, "Ga 4p": {"electrons_per_atom": 0.8, "centre_eV": -5.39, "lower_mark_eV": -6.5, "upper_mark_eV": -3.6}, "V 3d": {"electrons_per_atom": 3.1, "centre_eV": -2.27, "lower_mark_eV": -5.9, "upper_mark_eV": -0.1}, "O 2p": {"electrons_per_atom": 5.1, "centre_eV": -4.16, "lower_mark_eV": -6.5, "upper_mark_eV": -2.6}}, "shares_within_0.3_eV_of_the_valence_band_top_percent": {"V 3d": 78, "O 2p": 20, "Ga 4p": 1, "the rest": 2}, "shares_within_0.3_eV_of_the_conduction_band_bottom_percent": {"V 3d": 86, "O 2p": 11, "Ga 4p": 1, "Ga 4s": 1, "the rest": 2}, "shares_of_the_highest_filled_state_percent": {"V 3d": 72, "O 2p": 27, "the rest": 1}, "shares_of_the_lowest_empty_state_percent": {"V 3d": 88, "O 2p": 9, "Ga 4p": 1, "the rest": 2}}, "ground_state": {"method": "r²SCAN+U", "program": "our DFT code", "energy_above_hull_meV_per_atom": 0, "magnetic_order": "antiferromagnetic"}, "notes_on_the_results": {"notes": ["The remaining notes are on the crystal's structure and ground state.", "The electrons with a U may settle in several states, and this is the lowest that a search found in this cell."]}, "run_times": {"this_property": ["Our DFT code, r²SCAN+U single point with density of states (28 atoms, 75 k-points, 700-point k-mesh for the density of states, spin-polarised): 2.8 min on 16 vCPUs (AMD EPYC)."]}}